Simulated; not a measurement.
{"formula": "VCrRu", "space_group": "P3m1", "property": "relaxed structure and formation energy", "method": {"name": "r²SCAN", "program": "dft", "known_error": "On magnetic metals in our tests, it missed measured formation enthalpies by 0.08 eV per atom and volumes by 2% on average. Its competing phases and elements may have used any of our builds. Put on one zero, their energies agreed within 0.13 meV per atom in nine of ten, but about one magnetic run in fifty ended in another state."}, "notes": ["A learned potential took the relaxation's first steps, and DFT finished it. No distortion of lower symmetry was looked for, except any that an order of spins or orbitals brings, so the crystal may be unstable against one.", "The hull is built from a list of measured and predicted phases of these elements, in the same method. Most of those were relaxed by a learned potential and then loosely by DFT, which in a few left the potential's cell as it was.", "In our tests the cohesive energies of 22 transition metals missed by 0.4 eV per atom on average, and a compound carries its elements' errors in proportion.", "The states at the Fermi level are averaged over about 0.1 eV.", "A label such as V1 counts that element's sites, in the structure's order.", "The formation energy is relative to bcc V, antiferromagnetic bcc Cr and hcp Ru.", "Our list of phases has no other structure of this formula, so none was compared.", "r²SCAN puts the magnetic metals Cr, Fe and Co too low in energy beside many of their compounds, so one that has been made can seem unstable, most of all where that element is among its competing phases. In our tests, the formation energies of CoSb, Co₂P, Zr₂Co, HfCo₂, FeGe, FeSi and Cr₃Si lay about 0.1 to 0.2 eV per atom above measured ones, but those of Pt's alloys with Cr or Fe (CrPt₃, FePt, FePt₃ and Fe₃Pt) lay about as far below.", "r²SCAN can give a metal moments that are too large, or that the real one lacks, and can choose the wrong order.", "r²SCAN's large moments on Cr made several metals' volumes over 5% too large in our tests."], "values": {"formation_energy_eV_per_atom": -0.155, "energy_above_hull_meV_per_atom": 64, "cohesive_energy_eV_per_atom": 4.97, "band_gap_eV": 0.0, "states_at_fermi_level_per_eV_per_atom": 0.83, "unenhanced_sommerfeld_coefficient_mJ_per_K2_per_mol_of_atoms": 1.96, "density_g_per_cm3": 8.52, "volume_Å3_per_atom": 13.25, "magnetic_order": "ferrimagnetic", "kind_of_order_is_decided_in_this_method": true, "net_moment_μB_per_formula_unit": 1.0, "dimensions_of_bonding": 3, "is_polar": true, "nearest_neighbours_Å": {"Cr–Ru": 2.54, "V–Ru": 2.54, "V–Cr": 2.56}, "neighbours": {"V1": "6 Ru (3 at 2.54 and 3 at 2.59 Å), 5 Cr (1 at 2.56, 1 at 2.65 and 3 at 2.99 Å) and 3 V at 3.04 Å", "V2": "6 Cr (3 at 2.56 and 3 at 2.92 Å), 5 Ru (1 at 2.57, 3 at 2.59 and 1 at 2.63 Å) and 3 V at 3.04 Å", "Cr1": "5 V (4 at 2.56 and 1 at 2.65 Å), 3 Cr at 2.56 Å and 6 Ru (3 at 2.98 and 3 at 3.03 Å)", "Cr2": "5 Ru (1 at 2.54, 3 at 2.62 and 1 at 2.66 Å), 3 Cr at 2.56 Å and 6 V (3 at 2.92 and 3 at 2.99 Å)", "Ru1": "5 V (3 at 2.54, 1 at 2.57 and 1 at 2.63 Å), 6 Cr (3 at 2.62 and 3 at 3.03 Å) and 3 Ru at 2.94 Å", "Ru2": "5 Cr (1 at 2.54, 1 at 2.66 and 3 at 2.98 Å), 6 V at 2.59 Å and 3 Ru at 2.94 Å"}, "lowest_mixture_of_other_formulas": [{"formula": "V5Ru3", "space_group": "Cmmm", "share_of_atoms": 0.333, "formation_energy_eV_per_atom": -0.367, "structure_is_from": "Alexandria"}, {"formula": "V3Ru5", "space_group": "Pbam", "share_of_atoms": 0.333, "formation_energy_eV_per_atom": -0.29, "structure_is_by_analogy": true}, {"formula": "Cr", "share_of_atoms": 0.333}], "energy_above_that_mixture_meV_per_atom": 64}, "structure": {"cell": {"a": 4.2, "c": 5.203}, "sites": [["V", "1a", 0, 0, 0], ["V", "1b", "1/3", "2/3", 0.3514], ["Cr", "1a", 0, 0, 0.5089], ["Cr", "1c", "2/3", "1/3", 0.6647], ["Ru", "1b", "1/3", "2/3", 0.8567], ["Ru", "1c", "2/3", "1/3", 0.1757]], "relaxed_in": "r²SCAN", "before_relaxation": {"source": "a calculated one from the Alexandria database", "space_group": "P3m1", "cell": {"a": 4.182, "c": 5.204}, "sites": [["V", "1a", 0, 0, 0], ["V", "1b", "1/3", "2/3", 0.3544], ["Cr", "1a", 0, 0, 0.5091], ["Cr", "1c", "2/3", "1/3", 0.6558], ["Ru", "1b", "1/3", "2/3", 0.8498], ["Ru", "1c", "2/3", "1/3", 0.1712]]}}, "run_times": {"relaxation_and_ground_state": ["The learned potential PET-OMat, first guess at the structure, which DFT may not use (6 atoms): 7 s on 4 vCPUs (AMD EPYC).", "r²SCAN single point, 3 runs (6 atoms, spin-polarised): from 47 s (144 k-points) to 4.4 min (525 k-points, light settings) on 4 vCPUs (Intel Xeon), summing to 9.3 min.", "r²SCAN relaxation, 3 runs (spin-polarised): from 13 s (6 atoms, 486 k-points, 7 steps) to 33 s (12 atoms, 240 k-points, 8 steps) on 16 vCPUs, summing to 74 s.", "r²SCAN single point, 12 runs: from 12 s (6 atoms, 800 k-points, light settings) to 51 s (6 atoms, 1,152 k-points, spin-polarised) on 4 vCPUs (Intel Xeon), summing to 5.7 min.", "r²SCAN single point, 12 runs (12 atoms, spin-polarised): from 7 s (400 k-points, light settings) to 80 s (432 k-points, light settings) on 16 vCPUs, summing to 6.9 min.", "r²SCAN single point with band energies (6 atoms, 1,152 k-points, bands at 330 k-points, spin-polarised): 33 s on 16 vCPUs (Intel Xeon).", "Together these used 3.3 vCPU-hours."]}}